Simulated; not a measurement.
{"formula": "InGaAs2", "space_group": "P-4m2", "property": "point defect", "of": {"defect": "Sn on In's site"}, "method": {"name": "r²SCAN+rVV10 supercell at one k-point, searched from several starting structures in PBEsol, corrected for its size, and set against HSE06's band edges", "program": "VASP 6.6.1, with our DFT code for the band edges and the permittivity, and pydefect 0.10.1 for the correction", "known_error": "Twenty donors' levels were 0.15 eV from measured ones on average, but the seven deeper than 0.1 eV were 0.4 off and the worst 1.4; formation energies were 0.5 eV off for Schottky and Frenkel pairs, nearly all in halides, and a like calculation of neutral oxygen vacancies was 0.8 eV off."}, "caution": "Some of these results are doubtful; see the notes after them.", "structure": {"cell": {"a": 4.136, "c": 5.898}, "sites": [["In", "1a", 0, 0, 0], ["Ga", "1c", 0.5, 0.5, 0.5], ["As", "2g", 0, 0.5, 0.2702]], "relaxed_in": "r²SCAN+rVV10", "starting_structure": "a calculated one from the Materials Project"}, "values": {"host_band_gap_eV": 0.7, "stable_charges": [1, 0], "transition_levels": [{"charges": "+1/0", "above_valence_band_eV": 0.7, "below_conduction_band_eV": 0.0, "kind": "shallow donor"}], "formation_energy_with_fermi_level_at_valence_band_top_eV": {"+1": -0.46, "0": 0.24}, "formation_energy_with_fermi_level_in_mid_gap_eV": -0.11, "growth_for_these_energies": {"favours_the_defect": "most", "chemical_potentials_from_elements_at_0_K_eV": {"Sn": -0.07, "In": -0.62}, "in_equilibrium_with": ["the phases into which the crystal would decompose, in its place", "solid GaAs from the Materials Project", "solid SnAs from the Materials Project"]}}, "ground_state": {"method": "r²SCAN+rVV10", "program": "our DFT code", "energy_above_hull_meV_per_atom": 23, "magnetic_order": "none"}, "notes_on_the_results": {"notes": ["Charges from +1 to −1 were calculated, in a supercell of 48 atoms whose images lie 11.0 Å apart. There, at one mean-value k-point, away from Γ, VASP relaxed nine defect structures with PBEsol, and then, with r²SCAN+rVV10, the best at each charge that the defect held. A relaxation stops, often at its first step in the second functional, once it is predicted to gain under 4 meV more in the first or 8 meV in the second, and that gain is counted. One that runs out of steps may have up to 50 meV left. The size correction (after Kumagai and Oba) uses a static permittivity of 14.7 to 15.3 by axis. Across a direct gap of only 0.37 eV that permittivity may be too large, and so the correction too small.", "Aligned by the mean electrostatic potential, HSE06's valence-band top lies 0.15 eV below r²SCAN+rVV10's, and its conduction-band bottom 0.21 eV above r²SCAN+rVV10's, whose gap is 0.34 eV with the supercell's settings. Unless it is said below, a deep level stays put while those edges move, so its depth changes by that edge's shift.", "The level (+1/0) is shallow: no deeper state of its electron was found by a search that began in PBEsol, and a hydrogen-like model with a calculated band mass of 0.058 free-electron masses binds it by under 0.01 eV.", "At a charge of +1, it has 4 As at 2.61 Å, where In had 4 As at 2.61 Å.", "These energies put the crystal 23 meV per atom above its competing phases of other formulas, which is within the functional's error, so it is taken as level with them, which narrows the chemical potentials' range or fixes them.", "With the Fermi level at the valence-band top, the formation energy is 2.53 eV at a charge of −1. By these runs that charge is never stable, and in a larger cell the defect may not keep it.", "With the Fermi level less than 0.46 eV above the valence-band top its energy is below zero, so it would form until it had pushed the Fermi level back.", "With so narrow a gap in r²SCAN the bands are far from parabolic, so the band mass is rough, and so is a shallow level's depth. Only the nearest neighbours are listed, so longer bonds may be left out.", "The remaining notes are on the crystal's structure and ground state.", "Another structure of this formula, one from Alexandria in space group I-42d, lies 15 meV per atom below the crystal.", "In r²SCAN+rVV10, a gap as narrow as this crystal's is often half the real one, or less."]}, "run_times": {"this_property": ["Our DFT code, r²SCAN single point, 2 runs (4 atoms): 5 s (96 k-points) and 10 s (392 k-points) on 4 vCPUs (AMD EPYC).", "Our DFT code, r²SCAN single point with band energies, 4 runs (4 atoms): from 6 s (216 k-points, bands at 3 k-points) to 14 s (216 k-points, bands at 138 k-points) on 4 vCPUs (AMD EPYC), summing to 34 s.", "Our DFT code, HSE06 single point with band energies (4 atoms, 245 k-points, bands at 1 k-point): 33 s on 16 vCPUs (AMD EPYC).", "Our DFT code, r²SCAN DFPT Γ-point phonons, permittivity and Born charges with their ground state (4 atoms, 392 k-points, further k-points of its own for the field's response): 38 s on 16 vCPUs (AMD EPYC).", "pydefect, finite-size charge corrections, 8 runs: 1 to 2 s each on 4 vCPUs (AMD EPYC), summing to 15 s.", "Its runs, timed or not, include those on the perfect crystal, and any on an element, but not those behind its hull of competing phases."]}}